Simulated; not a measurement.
{"layers_of": "H", "formula": "H", "series": "Only the coverage changes.", "face": "Ru(0001)", "about": "Part of a network of reactions for the thermal atomic layer deposition of Ru on itself. The slab was cut from the crystal at rev-vdW-DF2's lattice (a = 2.711, c = 4.276 Å), and is 6.4 Å thick, with its lowest 50% of atoms held. In rev-vdW-DF2's tests of this slab with Cl, CO and an adatom, a finer k-mesh than the energies' moved an energy of adsorption by up to 0.01 eV (0.5%), a wider cell (where the site was the same) by 0.01 eV (0.6%), and more held layers by 0.07 eV (3.3%), where the percentages are of those energies' mean size.", "method": "Plane-wave PAW DFT in our DFT code. rev-vdW-DF2 made the structures and vibrations, from starts that learned potentials proposed, and r²SCAN+rVV10, optB88-vdW and RPBE are single points on those structures. optB88-vdW is close kin to rev-vdW-DF2, so their agreement shows little. RPBE has no dispersion, so it binds large fragments too weakly, to the slab and to each other. A star marks what is adsorbed. Energies are electronic, with no zero-point energy unless they say so. PET-MAD ran with D3 dispersion. The slab is Ru64, with its lowest 32 atoms held, in a cell of 1.02 nm² by 22.5 Å, with a dipole correction. Its k-mesh is 2×2 shifted for structures and 3×3 shifted for energies, which are extrapolated from a Gaussian smearing of 0.2 eV. Each energy had a search for lower electronic states. rev-vdW-DF2's also tested for a magnet, and the other methods have spin only where it found one. Each layer is the lowest that was found with every copy whole and touching the slab, and with no atom of the slab over about 1.8 Å from its site. It has to repeat with the cell, so an order that doesn't fit is missed. Copies may not come within bonding distance, of about 1.25 single bonds, except by metal, Si or B atoms, or as bare P. Nothing here tests a layer against breaking up, or against a compound of the film.", "known_errors": ["Against 9 binding energies of H, O and small molecules on Ru, Rh and Ir, derived from measurements, the mean absolute error was 0.33 eV (29% of the mean size) in rev-vdW-DF2, 0.49 (43%) in r²SCAN+rVV10, 0.33 (29%) in optB88-vdW and 0.29 (25%) in RPBE. In rev-vdW-DF2, all of them were too strong. RPBE's error is mostly that of NH₃ and two alkanes, which it binds too weakly or not at all. In rev-vdW-DF2, 7 differences between them of over 0.2 eV (0.61 on average) were 25% off, and 100% had the right sign. So rev-vdW-DF2 missed our pass mark (0.2 eV and 25%, with differences under 50% off and 85% right in sign). Trends between faces are barely tested. No measured case had a halogen, a precursor or a large ligand, or was on Mo or a compound.", "Against the 7 densest layers seen in vacuum on Ru and Rh, the mean absolute error was 0.10 of a layer (17% of the mean size) in rev-vdW-DF2, 0.14 (23%) in r²SCAN+rVV10, 0.10 (17%) in optB88-vdW and 0.08 (14%) in RPBE. Ours end where one more molecule binds by under 30 kT, partly at assumed temperatures, and Cl's and Br's were 56% and 31% too dense in rev-vdW-DF2, though slow sticking may limit the measured ones. Against 2 measured falls of binding with coverage on Ru, the mean absolute error was 0.18 eV (41% of the mean size) in rev-vdW-DF2, 0.15 (34%) in r²SCAN+rVV10, 0.18 (40%) in optB88-vdW and 0.07 (16%) in RPBE. So rev-vdW-DF2 met our pass mark (20% in the layers, and 0.2 eV and 50% in the falls). No measured case was of a large ligand, or on Mo or a compound.", "For 42 random fragments and faces, a search twice as long from another seed differed by 0.010 eV a copy on average over 216 counts (4% of their mean change with coverage), and 0.24 at worst, where no atom of the slab had moved by over 0.8 Å. Where one had, it was 0.037 eV a copy on average over 69 counts (11% of their mean change with coverage), and 0.23 at worst.", "In 54 random cases with no spin in the narrower cells, VASP's r²SCAN+rVV10 gave the changes in a copy's mean energy with coverage within 0.011 eV of this program's on average (2.4% of their mean size), and 0.05 eV at worst."], "search": "At each count the learned potential PET-MAD began 64 to 80 relaxations, of ordered and random arrangements and of changes to the lowest. Another learned potential also ranked the lowest, with short anneals. DFT relaxed up to 4 of each count, and a lower one may exist.", "reaction": "½ H2(g) → H*", "how_to_read": "A further copy's energy is the mean for those added since the row before. Structures have z from the clean slab's highest atom. Only the last listed copy vibrates, with everything else still, and it needn't be a typical one.", "clean_face_in_rev-vdW-DF2": {"sides_Å": [[10.84, 0.0], [-5.42, 9.39]], "repeats_of_its_smallest_cell": 16, "work_function_eV": 5.3, "highest_atoms_Å": "Ru 0.01 1.56 -2.06; Ru -1.35 3.91 -2.06; Ru -2.70 6.26 -2.06; Ru -4.06 8.60 -2.06; Ru 2.72 1.56 -2.06; Ru 1.36 3.91 -2.06; Ru 0.01 6.26 -2.06; Ru -1.35 8.60 -2.06; Ru 5.43 1.56 -2.06; Ru 4.07 3.91 -2.06; Ru 2.72 6.26 -2.06; Ru 1.36 8.60 -2.06; Ru 8.14 1.56 -2.06; Ru 6.78 3.91 -2.06; Ru 5.43 6.26 -2.06; Ru 4.07 8.60 -2.06; Ru 1.36 0.78 0.00; Ru 0.00 3.13 0.00; Ru -1.35 5.48 0.00; Ru -2.71 7.82 0.00; Ru 4.07 0.78 0.00; Ru 2.71 3.13 0.00; Ru 1.36 5.48 0.00; Ru 0.00 7.82 0.00; Ru 6.78 0.78 0.00; Ru 5.42 3.13 0.00; Ru 4.07 5.48 0.00; Ru 2.71 7.82 0.00; Ru 9.49 0.78 0.00; Ru 8.13 3.13 0.00; Ru 6.78 5.48 0.00; Ru 5.42 7.82 0.00"}, "layers": [{"copies": 1, "per_nm²": 1.0, "each_further_copy_eV": {"rev-vdW-DF2": -0.62, "r²SCAN+rVV10": -0.73, "optB88-vdW": -0.55, "RPBE": -0.47, "range": "0.26 eV, 44% of their mean size (0.18 eV without RPBE)", "signs": "agree"}, "in_rev-vdW-DF2": {"copies_by_their_bonds": {"H to 3 Ru": 1}, "bonds_to_the_slab_Å": {"H–Ru": "1.90 to 1.91"}, "mean_bader_charge_e": -0.26, "work_function_eV": 5.3, "largest_move_of_a_slab_atom_Å": 0.03, "the_last_copy's_wavenumbers_cm-1": "764 792 1088", "structure_Å": "H -5.43 9.39 1.08"}}, {"copies": 4, "per_nm²": 3.9, "each_further_copy_eV": {"rev-vdW-DF2": -0.62, "r²SCAN+rVV10": -0.73, "optB88-vdW": -0.56, "RPBE": -0.47, "range": "0.26 eV, 44% of their mean size (0.17 eV without RPBE)", "signs": "agree"}, "mean_of_all_copies_eV": {"rev-vdW-DF2": -0.62, "r²SCAN+rVV10": -0.73, "optB88-vdW": -0.56, "RPBE": -0.47}, "in_rev-vdW-DF2": {"copies_by_their_bonds": {"H to 3 Ru": 4}, "bonds_to_the_slab_Å": {"H–Ru": "1.90 to 1.91"}, "to_the_nearest_other_copy_Å": "4.69", "mean_bader_charge_e": -0.26, "work_function_eV": 5.3, "largest_move_of_a_slab_atom_Å": 0.02, "the_last_copy's_wavenumbers_cm-1": "771 802 1095", "structure_Å": "H -0.01 0.00 1.08; H 1.34 7.04 1.08; H 4.05 2.35 1.08; H -2.72 4.70 1.08"}}, {"copies": 8, "per_nm²": 7.9, "each_further_copy_eV": {"rev-vdW-DF2": -0.56, "r²SCAN+rVV10": -0.66, "optB88-vdW": -0.5, "RPBE": -0.4, "range": "0.26 eV, 49% of their mean size (0.16 eV without RPBE)", "signs": "agree"}, "mean_of_all_copies_eV": {"rev-vdW-DF2": -0.59, "r²SCAN+rVV10": -0.69, "optB88-vdW": -0.53, "RPBE": -0.44}, "in_rev-vdW-DF2": {"copies_by_their_bonds": {"H to 3 Ru": 8}, "bonds_to_the_slab_Å": {"H–Ru": "1.86 to 1.92"}, "to_the_nearest_other_copy_Å": "2.69 to 2.78", "mean_bader_charge_e": -0.25, "work_function_eV": 5.29, "largest_move_of_a_slab_atom_Å": 0.06, "the_last_copy's_wavenumbers_cm-1": "788 858 1109", "structure_Å": "H -5.39 4.66 1.07; H -8.11 -0.02 1.06; H 9.47 -2.34 1.10; H -14.86 7.04 1.07; H 4.10 2.33 1.06; H 8.12 0.03 1.07; H 1.32 2.37 1.09; H 6.74 -2.36 1.07"}}, {"copies": 10, "per_nm²": 9.8, "each_further_copy_eV": {"rev-vdW-DF2": -0.57, "r²SCAN+rVV10": -0.67, "optB88-vdW": -0.51, "RPBE": -0.41, "range": "0.26 eV, 48% of their mean size (0.16 eV without RPBE)", "signs": "agree"}, "mean_of_all_copies_eV": {"rev-vdW-DF2": -0.58, "r²SCAN+rVV10": -0.69, "optB88-vdW": -0.52, "RPBE": -0.43}, "in_rev-vdW-DF2": {"copies_by_their_bonds": {"H to 3 Ru": 10}, "bonds_to_the_slab_Å": {"H–Ru": "1.85 to 1.93"}, "to_the_nearest_other_copy_Å": "2.67 to 2.71", "mean_bader_charge_e": -0.24, "work_function_eV": 5.28, "largest_move_of_a_slab_atom_Å": 0.05, "the_last_copy's_wavenumbers_cm-1": "809 848 1123", "structure_Å": "H 2.71 4.73 1.07; H -6.78 11.73 1.07; H -1.34 11.74 1.07; H 5.42 0.00 1.08; H -2.75 4.69 1.08; H 6.76 7.00 1.07; H -2.70 9.40 1.08; H 5.40 9.39 1.08; H 0.02 4.72 1.07; H 8.14 -0.01 1.07"}}, {"copies": 12, "per_nm²": 11.8, "each_further_copy_eV": {"rev-vdW-DF2": -0.53, "r²SCAN+rVV10": -0.63, "optB88-vdW": -0.47, "RPBE": -0.37, "range": "0.26 eV, 52% of their mean size (0.16 eV without RPBE)", "signs": "agree"}, "mean_of_all_copies_eV": {"rev-vdW-DF2": -0.58, "r²SCAN+rVV10": -0.68, "optB88-vdW": -0.51, "RPBE": -0.42}, "in_rev-vdW-DF2": {"copies_by_their_bonds": {"H to 3 Ru": 12}, "bonds_to_the_slab_Å": {"H–Ru": "1.85 to 1.93"}, "to_the_nearest_other_copy_Å": "2.69 to 2.71", "mean_bader_charge_e": -0.24, "work_function_eV": 5.26, "largest_move_of_a_slab_atom_Å": 0.05, "the_last_copy's_wavenumbers_cm-1": "834 852 1118", "structure_Å": "H 4.08 2.35 1.06; H 8.12 4.73 1.08; H 4.08 7.02 1.08; H -0.01 9.40 1.09; H 9.49 2.35 1.07; H 1.36 7.02 1.08; H 0.01 4.70 1.07; H 2.71 9.40 1.08; H 5.43 9.38 1.09; H -2.70 9.37 1.07; H 1.37 2.36 1.08; H 5.43 4.70 1.06"}}, {"copies": 14, "per_nm²": 13.8, "each_further_copy_eV": {"rev-vdW-DF2": -0.51, "r²SCAN+rVV10": -0.61, "optB88-vdW": -0.45, "RPBE": -0.35, "range": "0.26 eV, 54% of their mean size (0.16 eV without RPBE)", "signs": "agree"}, "mean_of_all_copies_eV": {"rev-vdW-DF2": -0.57, "r²SCAN+rVV10": -0.67, "optB88-vdW": -0.5, "RPBE": -0.41}, "in_rev-vdW-DF2": {"copies_by_their_bonds": {"H to 3 Ru": 14}, "bonds_to_the_slab_Å": {"H–Ru": "1.85 to 1.91"}, "to_the_nearest_other_copy_Å": "2.67 to 2.71", "mean_bader_charge_e": -0.23, "work_function_eV": 5.24, "largest_move_of_a_slab_atom_Å": 0.04, "the_last_copy's_wavenumbers_cm-1": "830 874 1137", "structure_Å": "H 4.07 7.06 1.08; H 6.77 2.33 1.09; H 8.14 4.70 1.09; H 1.35 2.33 1.09; H -2.71 9.37 1.07; H 9.50 2.33 1.08; H 1.36 7.06 1.07; H 0.01 4.70 1.08; H 2.72 9.37 1.07; H 6.78 7.06 1.07; H -1.35 7.07 1.08; H 2.72 4.70 1.09; H 4.08 2.33 1.08; H 5.43 4.70 1.08"}}, {"copies": 16, "per_nm²": 15.7, "each_further_copy_eV": {"rev-vdW-DF2": -0.5, "r²SCAN+rVV10": -0.6, "optB88-vdW": -0.43, "RPBE": -0.34, "range": "0.26 eV, 56% of their mean size (0.17 eV without RPBE)", "signs": "agree"}, "mean_of_all_copies_eV": {"rev-vdW-DF2": -0.56, "r²SCAN+rVV10": -0.66, "optB88-vdW": -0.49, "RPBE": -0.4}, "in_rev-vdW-DF2": {"copies_by_their_bonds": {"H to 3 Ru": 16}, "bonds_to_the_slab_Å": {"H–Ru": "1.88 to 1.89"}, "to_the_nearest_other_copy_Å": "2.71", "mean_bader_charge_e": -0.23, "work_function_eV": 5.2, "largest_move_of_a_slab_atom_Å": 0.04, "the_last_copy's_wavenumbers_cm-1": "853 858 1142", "structure_Å": "H 4.07 7.04 1.08; H 6.79 2.34 1.08; H 8.14 4.69 1.08; H 6.79 7.04 1.08; H 1.36 2.34 1.08; H 0.01 9.38 1.08; H 9.50 2.34 1.08; H 1.37 7.04 1.08; H 0.01 4.69 1.08; H -2.70 9.39 1.08; H 2.72 9.38 1.08; H 5.43 9.38 1.08; H -1.35 7.04 1.08; H 2.72 4.69 1.08; H 4.07 2.34 1.08; H 5.43 4.69 1.08"}}, {"copies": 18, "per_nm²": 17.7, "each_further_copy_eV": {"rev-vdW-DF2": 0.25, "r²SCAN+rVV10": 0.18, "optB88-vdW": 0.31, "RPBE": 0.39, "range": "0.21 eV, 74% of their mean size (0.13 eV without RPBE)", "signs": "agree"}, "mean_of_all_copies_eV": {"rev-vdW-DF2": -0.47, "r²SCAN+rVV10": -0.57, "optB88-vdW": -0.41, "RPBE": -0.32}, "in_rev-vdW-DF2": {"copies_by_their_bonds": {"H to 3 Ru": 16, "H to 1 Ru": 2}, "bonds_to_the_slab_Å": {"H–Ru": "1.61 to 1.90"}, "to_the_nearest_other_copy_Å": "1.69 to 2.71", "mean_bader_charge_e": -0.19, "work_function_eV": 5.1, "largest_move_of_a_slab_atom_Å": 0.15, "the_last_copy_is_bonded": "H to 1 Ru", "the_last_copy's_wavenumbers_cm-1": "554 606 1930", "structure_Å": "H 4.07 7.04 1.09; H 6.79 2.34 1.09; H 8.14 4.70 1.09; H 6.75 7.04 1.05; H 1.35 2.34 1.08; H 0.00 9.40 1.05; H 9.50 2.34 1.08; H 1.38 7.04 1.06; H 0.01 4.70 1.09; H -2.71 9.40 1.05; H 2.71 9.39 1.08; H 5.43 9.39 1.08; H -1.36 7.04 1.05; H 2.72 4.69 1.08; H 4.07 2.35 1.09; H 5.43 4.69 1.08; H 0.00 7.79 1.75; H -2.70 7.79 1.75"}}, {"copies": 22, "per_nm²": 21.6, "each_further_copy_eV": {"rev-vdW-DF2": 0.19, "r²SCAN+rVV10": 0.12, "optB88-vdW": 0.26, "RPBE": 0.34, "range": "0.22 eV, 97% of their mean size (0.14 eV without RPBE)", "signs": "agree"}, "mean_of_all_copies_eV": {"rev-vdW-DF2": -0.35, "r²SCAN+rVV10": -0.44, "optB88-vdW": -0.29, "RPBE": -0.2}, "in_rev-vdW-DF2": {"copies_by_their_bonds": {"H to 3 Ru": 16, "H to 1 Ru": 6}, "bonds_to_the_slab_Å": {"H–Ru": "1.61 to 1.90"}, "to_the_nearest_other_copy_Å": "1.67 to 2.69", "mean_bader_charge_e": -0.15, "work_function_eV": 4.93, "largest_move_of_a_slab_atom_Å": 0.14, "the_last_copy_is_bonded": "H to 3 Ru", "the_last_copy's_wavenumbers_cm-1": "864 957 1128", "structure_Å": "H 6.79 5.48 1.72; H -1.35 2.35 1.08; H 6.77 2.34 1.09; H -4.07 7.03 1.05; H 0.02 4.68 1.04; H -1.36 7.05 1.04; H 5.39 4.68 1.06; H -2.72 7.82 1.69; H 5.46 7.81 1.74; H 0.00 7.81 1.73; H 1.36 2.35 1.09; H 2.71 9.38 1.07; H 4.07 2.38 1.07; H 1.38 7.03 1.05; H 4.04 7.04 1.06; H 10.83 0.01 1.05; H 5.43 0.01 1.05; H 2.71 4.69 1.10; H -2.72 9.40 1.03; H 4.07 0.78 1.75; H -1.35 5.48 1.72; H 8.13 4.68 1.04"}}, {"copies": 24, "per_nm²": 23.6, "each_further_copy_eV": {"rev-vdW-DF2": 0.14, "r²SCAN+rVV10": 0.06, "optB88-vdW": 0.21, "RPBE": 0.3, "range": "0.24 eV, 135% of their mean size (0.15 eV without RPBE)", "signs": "agree"}, "mean_of_all_copies_eV": {"rev-vdW-DF2": -0.31, "r²SCAN+rVV10": -0.4, "optB88-vdW": -0.24, "RPBE": -0.15}, "in_rev-vdW-DF2": {"copies_by_their_bonds": {"H to 3 Ru": 16, "H to 1 Ru": 8}, "bonds_to_the_slab_Å": {"H–Ru": "1.61 to 1.89"}, "to_the_nearest_other_copy_Å": "1.70 to 2.69", "mean_bader_charge_e": -0.13, "work_function_eV": 4.85, "largest_move_of_a_slab_atom_Å": 0.11, "the_last_copy_is_bonded": "H to 3 Ru", "the_last_copy's_wavenumbers_cm-1": "901 944 1132", "structure_Å": "H 4.05 5.49 1.70; H 1.34 0.79 1.70; H 6.77 5.48 1.72; H -2.72 7.83 1.72; H 2.72 9.39 1.09; H 5.42 4.69 1.05; H 2.71 0.00 1.05; H 1.36 7.04 1.09; H -1.35 2.34 1.09; H 2.69 4.71 1.03; H 1.34 2.36 1.03; H 8.16 4.68 1.04; H -1.33 7.03 1.04; H 0.03 9.37 1.04; H 6.80 2.33 1.04; H 0.01 4.69 1.09; H 5.41 3.13 1.72; H 4.06 0.79 1.72; H 4.07 2.35 1.05; H 2.70 3.14 1.70; H 6.77 7.04 1.05; H 4.05 7.05 1.03; H 5.41 7.83 1.70; H 5.40 9.40 1.03"}}], "denser_layers": "The search stopped at our limit of 24 copies a nm². The last rows may lie past any real saturation.", "whether_the_methods_agree_on_further_copies": {"margin_eV": 0.05, "on_each_member's_sign": {"agree": 10, "disagree": 0}, "on_each_pair's_order": {"agree": 35, "disagree": 0, "too_close_to_tell": 10}}, "run_times": ["a search for a fragment's layers with the learned potential PET-MAD (88 atoms): 776 s on 16 vCPUs (AMD EPYC).", "anneals by molecular dynamics, and relaxations with a learned potential, and not DFT, 10 runs (65 to 88 atoms): 85 to 137 s each on one shared H100.", "relaxations with a learned potential, and not DFT, 10 runs (65 to 88 atoms): 1 s each on one shared H100.", "rev-vdW-DF2 relaxation of a slab in our DFT code, 40 runs (64 to 88 atoms): 23 to 70 s each on 16 vCPUs (AMD EPYC).", "rev-vdW-DF2 single point on a slab in our DFT code, with a search for lower electronic states, 12 runs (64 to 88 atoms): 16 to 310 s each on 16 vCPUs (AMD EPYC).", "r²SCAN+rVV10 single point on a slab in our DFT code, with a search for lower electronic states, 11 runs (64 to 88 atoms): 83 to 130 s each on 16 vCPUs (AMD EPYC).", "optB88-vdW single point on a slab in our DFT code, with a search for lower electronic states, 11 runs (64 to 88 atoms): 27 to 55 s each on 16 vCPUs (AMD EPYC).", "RPBE single point on a slab in our DFT code, with a search for lower electronic states, 11 runs (64 to 88 atoms): 23 to 35 s each on 16 vCPUs (AMD EPYC).", "rev-vdW-DF2 force constants of an adsorbate by finite differences in our DFT code, 10 runs (65 to 88 atoms): 51 to 80 s each on 16 vCPUs (AMD EPYC)."]}